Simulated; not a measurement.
{"formula": "YOF", "space_group": "R-3m", "property": "orbital make-up of the electronic states", "method": {"name": "r²SCAN, with Löwdin's projections of the states", "program": "our DFT code", "known_error": "In our tests on 61 crystals, our DFT code and VASP agreed within 0.05 eV on a centre and 1 point on a share nine times in ten, but another choice of orbitals often changes a share by 10 to 60% of itself, and typically moves a centre by 0.1 eV, or by 0.3 for an early metal's d and 0.7 for a metal's p."}, "notes": ["Our DFT code projects the states on free atoms' orbitals, made orthogonal by Löwdin's method, and our own script averages over energy, so counts and shares are approximate.", "A shell's centre is the mean energy of the middle 80% of its filled states, over all its element's atoms, and its marks are the means around their 10% and 90% points. Its count includes its share of the bonds, so a formally empty shell has one too.", "What a shell has below the lowest energy that is counted, as in the 2s bands of N, O and F, is left out, so its count can be short.", "Energies are from the valence-band top, and states are counted down to −12 eV. A shell may have gaps between its marks, so its centre is a mean and needn't be a level. Weight in a distant band can pull a mark far out, and the centre too.", "The shares of the highest filled and the lowest empty state are means over any states that are degenerate with them. Those within 0.3 eV can differ, since a flatter band nearby can outweigh that state.", "The rest of the states lies in shells that aren't named, such as most elements' outer s, or in no orbital, as between the atoms. Most metals' empty p shells aren't projected on, so their neighbours' counts and shares take in part of that weight.", "The d shell of Y is wide enough to take in part of the neighbours' states, so its weight in the filled states can be too high.", "The remaining notes are on the crystal's structure and ground state.", "The gap in r²SCAN is typically 20 to 30% too narrow, by our tests."], "values": {"filled_shells": {"Y 4d": {"electrons_per_atom": 1.1, "centre_eV": -2.43, "lower_mark_eV": -4.6, "upper_mark_eV": -0.6}, "O 2p": {"electrons_per_atom": 4.9, "centre_eV": -1.11, "lower_mark_eV": -2.3, "upper_mark_eV": -0.3}, "F 2p": {"electrons_per_atom": 5.6, "centre_eV": -3.92, "lower_mark_eV": -4.7, "upper_mark_eV": -2.5}}, "shares_within_0.3_eV_of_the_valence_band_top_percent": {"O 2p": 89, "Y 4d": 4, "F 2p": 3, "the rest": 3}, "shares_within_0.3_eV_of_the_conduction_band_bottom_percent": {"Y 4d": 83, "O 2p": 12, "F 2p": 2, "the rest": 3}, "shares_of_the_highest_filled_state_percent": {"O 2p": 94, "Y 4d": 2, "F 2p": 1, "the rest": 3}, "shares_of_the_lowest_empty_state_percent": {"Y 4d": 84, "O 2p": 10, "F 2p": 2, "the rest": 3}}, "structure": {"cell": {"a": 3.797, "c": 18.904}, "sites": [["Y", "6c", 0, 0, 0.2415], ["O", "6c", 0, 0, 0.1213], ["F", "6c", 0, 0, 0.3695]], "relaxed_in": "r²SCAN", "starting_structure": "a measured one from the Crystallography Open Database"}, "ground_state": {"method": "r²SCAN", "program": "our DFT code", "energy_above_hull_meV_per_atom": 0, "magnetic_order": "none"}, "run_times": {"this_property": ["Our DFT code, r²SCAN single point with density of states (6 atoms, 8×8×8 k-mesh, 17×17×17 k-mesh for the density of states): 7 s on 16 vCPUs (Intel Xeon)."]}}